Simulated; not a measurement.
{"reaction": "[NiCl₃(H₂O)₃] + e⁻ ⇌ [NiCl₃(H₂O)₃]⁻", "what": "Reduction of Ni(III) with 3 × chloride, at a net charge of 0, to Ni(II), with no proton", "ligand": {"name": "chloride", "as_a_neutral_molecule": "HCl", "SMILES_without_its_movable_protons,_and_with_its_donors_numbered": "[Cl-:1]"}, "about": "An equilibrium in water at 25 °C and infinite dilution, of the sort that decides what wet etches, cleans and polishes dissolve and keep in solution. A complex here has one central atom, and is given in its lowest form found, with whatever number of bound waters that has. Ions and ligands are crossed to fill series, so many of these species would really precipitate, polymerise or react further, or form too slowly to be seen, and none of that is considered.", "series": ["Reduction of M(III) with 3 × chloride, at a net charge of 0, to M(II), with no proton", "Reduction of Ni(III) with 3 × L, at a net charge of 0, to Ni(II), with no proton", "Reduction of Ni(III) with n × chloride, at a net charge of +3 − n, to Ni(II), with no proton", "Reduction of Ni(III) with 3 × chloride, at a net charge of q, to Ni(II), with no proton"], "method": {"solvent": "There are two models of the water, both inside a continuum. The fuller one gives each solute 12 explicit outer waters, beyond any that are bound to its centre. The other has no outer waters. The continuum has no hydrogen bonds, and hydrates small or highly charged ions too weakly, so without outer waters a reaction that neutralises charge is often too favourable by many powers of ten.", "structures": "The learned potential OrbMol-v2, with a cheap continuum and corrections from DFT, searched the number of bound waters, the donors, the protons' places, the shape and the conformation. The lowest forms were then relaxed in B3LYP-D4 by PySCF, in C-PCM water with SMD's radii, with def2-SVP on H to F, def2-TZVP on heavier atoms (less the main groups' f functions), and diffuse functions on N, chalcogens and halogens. They were ranked by their free energy in ωB97M-V, the main method, less 8 kJ/mol for each bound water, which is our estimate of its gain from outer waters. The lowest was given outer waters, as were any close second and any likely form with one or two more bound waters, which may last only among outer ones. The lowest of those was then taken, by that method and the potential's vibrations, or by DFT's own where those were in doubt. It's used in every method. The model with no outer waters uses the form from which that cluster was begun, which needn't be its own lowest. Except under its clusters, a species is described below as it is with no outer waters.", "outer_waters": "The learned potential searched about 250 arrangements of the outer waters on that form, and B3LYP-D4 relaxed the whole of the likeliest cluster in which the solute keeps its protons and ligands. Its vibrations are from one-sided differences of DFT's forces, less the potential's estimate of their anharmonic error. A solute X has the chemical potential of X(H₂O)₁₂, less that of (H₂O)₁₂ at a twelfth of the liquid's concentration. One minimum so stands for the liquid's many arrangements. Bound waters may come off as it relaxes, which leaves more than 12 outer ones, and those further ones are subtracted at water's own chemical potential. The solute's conformation isn't searched again among the waters, so it may keep an inner hydrogen bond that they would really open. A free ligand, or an ion with only water's ligands, usually has the mean of two or three independent searches. Any CCSD(T) value with outer waters is ωB97M-V's, plus what CCSD(T) changes in the reaction without them, in which each proton is for this counted as H₃O⁺ less H₂O. There is none if a species has another form among the waters.", "free_energies": "All methods share the terms for nuclear motion: a rigid rotor with B3LYP-D4's unscaled harmonic vibrations, from differences of its forces, with Grimme's free-rotor entropy for modes under about 100 cm⁻¹. Small imaginary wavenumbers, which waters' nearly free turns often give, count as real. The terms include the spin's multiplicity and the symmetry number, which for a complex and its clusters is that of its donors on the nearest ideal polyhedron, halved if it's chiral and its ligand isn't. A linear complex has the whole molecule's, if that is larger. Other forms, conformers and orbital degeneracy aren't counted. Solutes are at 1 mol/L, and water is the pure liquid.", "stand_ins": "So it searched again, with a closed-shell element standing in for the centre, for the forms and outer waters of [NiCl₃(H₂O)₃]⁻. DFT relaxed both results with the real element, and the second was taken if it was clearly lower or a new form.", "energies": "Final energies are single points by PySCF, in the def2-TZVPD basis with density fitting, in SMD's continuum of water at 25 °C, with SMD18's radii for Br and I and at least 2 Å for each metal. Elements past Kr have def2's scalar-relativistic core potentials, and there is no other relativity, no spin–orbit coupling and no counterpoise correction. The second continuum is C-PCM, with 1.2 times the van der Waals radii (1.32 Å for H, and at least 2.4 Å for metals) and no surface tensions. The values in a vacuum are on the same structures. There most ions with two or more negative charges don't bind their last electrons, which only the basis holds in. Open shells are unrestricted. Several fillings of the centre's open shell were tried where its levels lie close. ", "water": "With outer waters, a water molecule's chemical potential is the step from (H₂O)₁₂ to (H₂O)₁₃, by the means of about 16 searches of each. Without them, it's that of one molecule in the continuum, at 55.34 mol/L.", "protons": "With outer waters, the proton's chemical potential is calculated, as the step from (H₂O)₁₂ to H⁺(H₂O)₁₂. Without them it isn't calculated: its hydration free energy is −1112.5 kJ/mol, which Tissandier and colleagues derived from measurements (as given by Kelly, Cramer and Truhlar, J. Phys. Chem. B 111, 408).", "electrons": "The electron is at the standard hydrogen electrode, with H₂ gas at 1 bar calculated in the same method.", "properties": "Charges, spins and Wiberg's bond orders are of ωB97M-V's orbitals in SMD, in intrinsic atomic orbitals that are built on the free atoms' Hartree–Fock orbitals. The frontier levels are that calculation's too, where the lowest empty one is often a diffuse state, and the dipole is about the centre of mass.", "tests": "Of 464 species that were searched again with twice the starts, 13 came out over 14 kJ/mol lower with outer waters, which is 2.5 powers of ten in a constant, and 13 as much higher. The largest fall was 25 kJ/mol. Of 925 searches of outer waters on ions that had several, 1 ended over 25 kJ/mol above their middle one, or the lower of two. Such a stray is left out, but wouldn't be noticed in a complex with a ligand, which nearly always has only one. In 189 reactions with no outer waters, ωB97M-V/def2-QZVPPD was 2.9 kJ/mol from the main method on average (4.2% of their free energies' mean size). In 189 reactions with no outer waters, ωB97M-V by Psi4 was 0.9 kJ/mol from the main method on average (1.3% of their free energies' mean size).", "runs": "The runs below include those on rival forms, whose warnings needn't apply to the forms that are used."}, "doubts": ["Some of these results are doubtful; see the notes after them."], "results": [{"model": "with 12 outer waters", "equation": "[NiCl₃(H₂O)₃] + e⁻ ⇌ [NiCl₃(H₂O)₃]⁻", "known_error": "Against 76 potentials that were measured, or follow from measured constants, ωB97M-V's values with 12 outer waters were 0.20 V off on average (34% of their mean size), with a mean error of +0.12. The other methods' average misses were: PBE0-D3(BJ) 0.19, r²SCAN-D4 0.31, CCSD(T) 0.08 (on 12). Between like-charged cases that differ only in the ion or the ligand, the 104 changes were off by 35% of their measured mean size, and 96% of the 83 of 0.2 V or more had the right sign. Within one oxidation state, the 46 changes were off by 14% of their measured mean size, and 100% of the 35 of 0.2 V or more had the right sign. The check of ωB97M-V, whose marks were 0.3 V, 50% and 85%, was passed. For the 5 with this case's charges, the mean error was +0.05, with a standard deviation of 0.33. For the 6 with this ligand, the mean error was +0.02, with a standard deviation of 0.19. Too few have this ion to give an error for those.", "scatter": "Independent searches of one solute's outer waters scatter by about 6 kJ/mol, which here is a standard deviation of about 0.08 in the value.", "standard potential against the hydrogen electrode, in V": {"ωB97M-V": 2.42, "PBE0-D3(BJ)": 2.3, "r²SCAN-D4": 1.72}, "agreement": "The 3 methods agree in sign, and span 0.70, or 29% of ωB97M-V's value. They share the structures and the model of the water, whose errors aren't in that spread."}, {"model": "with no outer waters", "equation": "[NiCl₃(H₂O)₃] + e⁻ ⇌ [NiCl₃(H₂O)₃]⁻", "known_error": "Against 76 potentials that were measured, or follow from measured constants, ωB97M-V's values with no outer waters were 0.47 V off on average (83% of their mean size), with a mean error of +0.43. The other methods' average misses were: PBE0-D3(BJ) 0.36, r²SCAN-D4 0.27, LC-ωPBE-D3(BJ) 0.44, CCSD(T) 0.29 (on 12). Between like-charged cases that differ only in the ion or the ligand, the 104 changes were off by 29% of their measured mean size, and 99% of the 83 of 0.2 V or more had the right sign. Within one oxidation state, the 46 changes were off by 18% of their measured mean size, and 100% of the 35 of 0.2 V or more had the right sign. The check of ωB97M-V, whose marks were 0.3 V, 50% and 85%, was missed. For the 5 with this case's charges, the mean error was +0.32, with a standard deviation of 0.23. For the 6 with this ligand, the mean error was +0.51, with a standard deviation of 0.38. Too few have this ion to give an error for those.", "standard potential against the hydrogen electrode, in V": {"ωB97M-V": 2.29, "PBE0-D3(BJ)": 1.94, "r²SCAN-D4": 1.4, "LC-ωPBE-D3(BJ)": 2.04}, "agreement": "The 4 methods agree in sign, and span 0.89, or 39% of ωB97M-V's value. They share the structures and the model of the water, whose errors aren't in that spread.", "in_another_continuum": {"ωB97M-V in C-PCM": 2.52}}], "free_energy's_parts_kJ_per_mol, with H₂ as the reductant": {"ωB97M-V energy in a vacuum": 1077.7, "ωB97M-V SMD solvation": -160.4, "the protons' cited hydration": -1112.5, "B3LYP-D4 nuclear motion, with spin and symmetry": -26.0, "total with no outer waters": -221.2, "ωB97M-V change to the model with outer waters": -12.6, "total with 12 outer waters": -233.8}, "species": [{"species": "[NiCl₃(H₂O)₃]", "spin": "doublet", "spins_tried": ["doublet", "quartet"], "ωB97M-V_⟨S²⟩": 0.903, "coordination_number": 6, "shape": "octahedral", "opposite_each_other": ["Cl and Cl", "Cl and H₂O", "H₂O and H₂O"], "bonds_to_the_centre": [{"donor": "Cl", "B3LYP-D4_lengths_Å": [2.238, 2.245, 2.252], "ωB97M-V_bond_orders": [0.51, 0.42, 0.41]}, {"donor": "H₂O", "B3LYP-D4_lengths_Å": [2.017, 2.144, 2.145], "ωB97M-V_bond_orders": [0.2, 0.16, 0.16]}], "ωB97M-V_charges_e": {"Ni": 1.33, "Cl, on average": -0.55, "H₂O, on average": 0.1}, "ωB97M-V_spin_on_the_centre": 1.21, "most_positive_proton": {"on": "O", "ωB97M-V_charge_e": 0.439, "B3LYP-D4_bond_length_Å": 0.974}, "ωB97M-V_levels_eV": {"highest filled": -9.781, "lowest empty": -3.431}, "ωB97M-V_dipole_D": 8.54, "ωB97M-V_SMD_solvation_energy_kJ_per_mol": -102.9, "B3LYP-D4_zero_point_energy_kJ_per_mol": 205.5, "symmetry_number": 2, "searched": {"relaxations by the learned potential": 352, "constitutions ranked by DFT": 15, "forms that DFT began to relax": 19}, "other_forms": [{"form": "[NiCl₃(H₂O)₂]", "spin": "quartet", "shape": "square pyramidal", "donors": {"Cl": 3, "H₂O": 2}, "free_energy_above_it_with_no_outer_waters_kJ_per_mol": {"ωB97M-V": 10.8, "PBE0-D3(BJ)": 9.0, "r²SCAN-D4": 61.0, "LC-ωPBE-D3(BJ)": 14.5}}, {"form": "[NiCl₃(H₂O)₂]", "spin": "doublet", "shape": "square pyramidal", "donors": {"Cl": 3, "H₂O": 2}, "free_energy_above_it_with_no_outer_waters_kJ_per_mol": {"ωB97M-V": 18.5, "PBE0-D3(BJ)": 13.1, "r²SCAN-D4": 21.9, "LC-ωPBE-D3(BJ)": 11.4}}], "B3LYP-D4_harmonic_wavenumbers_cm⁻¹": "52i 94 107 115 128 132 153 157 162 182 194 198 240 247 288 324 356 399 505 528 588 595 605 700 1566 1577 1583 3707 3732 3734 3782 3808 3811", "B3LYP-D4_atoms_Å": "Ni 0.000 0.000 0.000; Cl -0.205 1.954 -1.072; Cl 0.822 -0.986 -1.841; Cl -0.799 0.894 1.906; O 0.173 -1.766 0.959; O 2.000 0.428 0.646; O -1.981 -0.620 -0.536; H -2.581 -0.508 0.220; H 1.011 -2.208 0.735; H 2.562 0.705 -0.098; H 0.193 -1.633 1.924; H 2.015 1.176 1.266; H -2.004 -1.572 -0.734", "its_clusters_with_outer_waters": [{"hydrogen_bonds_given_to_the_outer_waters": 5, "hydrogen_bonds_taken_from_them": 3, "ωB97M-V_charge_on_them_e": 0.25, "B3LYP-D4_bonds_to_the_centre_Å": {"Cl": [2.255, 2.265, 2.276], "H₂O": [1.988, 2.11, 2.157]}, "ωB97M-V_chemical_potential_less_that_with_no_outer_waters_kJ_per_mol": 1.7}], "the_first_cluster's_B3LYP-D4_atoms_Å": "Ni 0.000 0.000 0.000; Cl -0.920 1.392 -1.517; Cl 0.866 -1.287 -1.667; Cl -0.895 1.225 1.682; O 0.780 -1.249 1.335; O 1.741 1.191 0.057; O -1.779 -1.220 -0.004; H -2.198 -1.159 0.869; H 1.653 -1.647 1.040; H 2.631 0.864 -0.211; H 0.960 -0.829 2.219; H 1.913 1.781 0.828; H -1.608 -2.191 -0.148; O 4.260 3.543 -0.208; H 3.795 3.429 0.657; H 4.971 4.183 -0.054; O -0.145 -3.852 2.096; H 0.741 -4.285 2.096; H 0.063 -2.908 1.941; O 3.051 -2.441 0.674; H 3.815 -1.866 0.942; H 3.085 -2.486 -0.295; O 4.364 0.838 -0.745; H 4.474 1.814 -0.680; H 4.148 0.623 -1.683; O 2.751 2.856 1.970; H 3.186 2.183 2.563; H 2.270 3.463 2.553; O 4.963 -0.673 1.367; H 4.869 -0.110 0.553; H 5.894 -0.938 1.410; O 2.449 -4.832 1.917; H 2.780 -4.004 1.495; H 2.919 -4.888 2.762; O -1.347 -3.868 -0.342; H -0.880 -4.011 0.522; H -0.661 -3.976 -1.018; O 1.281 -0.232 3.774; H 0.633 0.484 3.881; H 1.084 -0.864 4.484; O 3.839 0.855 3.407; H 2.995 0.398 3.611; H 4.274 0.295 2.724; O 1.954 3.384 -1.864; H 1.604 2.621 -1.365; H 2.795 3.576 -1.402; O 3.358 0.166 -3.201; H 2.555 -0.255 -2.834; H 3.803 -0.541 -3.694"}, {"species": "[NiCl₃(H₂O)₃]⁻", "spin": "triplet", "spins_tried": ["triplet"], "ωB97M-V_⟨S²⟩": 2.004, "coordination_number": 6, "shape": "octahedral", "opposite_each_other": ["Cl and H₂O", "Cl and H₂O", "Cl and H₂O"], "bonds_to_the_centre": [{"donor": "Cl", "B3LYP-D4_lengths_Å": [2.409, 2.412, 2.413], "ωB97M-V_bond_orders": [0.26, 0.25, 0.25]}, {"donor": "H₂O", "B3LYP-D4_lengths_Å": [2.166, 2.166, 2.167], "ωB97M-V_bond_orders": [0.13, 0.13, 0.13]}], "ωB97M-V_charges_e": {"Ni": 1.28, "Cl, on average": -0.8, "H₂O, on average": 0.04}, "ωB97M-V_spin_on_the_centre": 1.75, "most_positive_proton": {"on": "O", "ωB97M-V_charge_e": 0.414, "B3LYP-D4_bond_length_Å": 0.973}, "ωB97M-V_levels_eV": {"highest filled": -9.232, "lowest empty": 0.69}, "ωB97M-V_dipole_D": 9.23, "ωB97M-V_SMD_solvation_energy_kJ_per_mol": -263.3, "B3LYP-D4_zero_point_energy_kJ_per_mol": 199.4, "symmetry_number": 3, "searched": {"relaxations by the learned potential": 704, "constitutions ranked by DFT": 22, "forms that DFT began to relax": 20}, "other_forms": [{"form": "[NiCl₃(H₂O)₂]⁻", "spin": "triplet", "shape": "square pyramidal", "donors": {"Cl": 3, "H₂O": 2}, "free_energy_above_it_with_no_outer_waters_kJ_per_mol": {"ωB97M-V": 6.4, "PBE0-D3(BJ)": 3.2, "r²SCAN-D4": 8.0, "LC-ωPBE-D3(BJ)": 0.6}}, {"form": "[NiCl₃(H₂O)]⁻", "spin": "triplet", "shape": "tetrahedral", "donors": {"Cl": 3, "H₂O": 1}, "free_energy_above_it_with_no_outer_waters_kJ_per_mol": {"ωB97M-V": 10.5, "PBE0-D3(BJ)": 1.2, "r²SCAN-D4": 14.2, "LC-ωPBE-D3(BJ)": -1.7}}], "B3LYP-D4_harmonic_wavenumbers_cm⁻¹": "58 80 82 108 112 119 122 123 153 172 180 183 188 195 228 269 270 290 505 510 517 542 567 570 1587 1589 1594 3702 3702 3704 3771 3772 3773", "B3LYP-D4_atoms_Å": "Ni 0.000 0.000 0.000; Cl 0.621 1.505 1.776; Cl -0.578 -1.966 1.273; Cl -2.194 0.848 -0.534; O 2.038 -0.729 0.082; O 0.754 1.509 -1.361; O -0.220 -1.251 -1.755; H 2.451 -0.148 0.744; H 1.934 -1.581 0.541; H 1.115 2.183 -0.757; H -0.066 1.909 -1.703; H -1.072 -0.952 -2.119; H -0.416 -2.122 -1.367", "its_clusters_with_outer_waters": [{"hydrogen_bonds_given_to_the_outer_waters": 6, "hydrogen_bonds_taken_from_them": 9, "ωB97M-V_charge_on_them_e": -0.11, "B3LYP-D4_bonds_to_the_centre_Å": {"Cl": [2.443, 2.455, 2.515], "H₂O": [2.118, 2.123, 2.139]}, "ωB97M-V_chemical_potential_less_that_with_no_outer_waters_kJ_per_mol": -17.9}], "the_first_cluster's_B3LYP-D4_atoms_Å": "Ni 0.000 0.000 0.000; Cl 0.762 1.797 1.470; Cl 0.292 -1.837 1.693; Cl -2.357 0.404 0.555; O 1.999 -0.404 -0.572; O 0.024 1.287 -1.708; O -0.692 -1.410 -1.429; H 2.538 -0.689 0.203; H 1.970 -1.182 -1.184; H 0.563 2.099 -1.556; H -0.880 1.587 -1.971; H -1.281 -2.060 -0.992; H 0.065 -1.917 -1.806; O 5.278 -1.066 -2.291; H 5.071 -1.675 -1.533; H 6.215 -1.205 -2.493; O -2.602 1.900 -2.168; H -2.985 1.350 -2.868; H -2.770 1.405 -1.334; O 3.276 -1.597 -4.156; H 2.763 -0.756 -4.148; H 4.051 -1.410 -3.578; O 3.785 1.587 2.258; H 2.852 1.762 1.993; H 4.318 1.970 1.544; O 3.433 -1.070 1.721; H 3.622 -0.141 2.001; H 2.574 -1.311 2.115; O 4.658 -2.673 -0.171; H 4.365 -2.059 0.538; H 3.884 -3.265 -0.256; O 2.125 -3.984 0.033; H 1.551 -3.397 0.573; H 1.879 -4.888 0.280; O 1.612 -2.532 -2.238; H 1.935 -3.243 -1.648; H 2.265 -2.367 -2.965; O 1.803 3.321 -1.085; H 2.619 2.861 -1.357; H 1.645 3.013 -0.167; O 3.782 1.279 -1.790; H 4.487 0.630 -2.002; H 3.129 0.729 -1.295; O -2.445 -2.768 0.326; H -2.744 -1.842 0.443; H -1.676 -2.811 0.929; O 1.929 0.857 -3.867; H 1.145 0.844 -3.281; H 2.645 1.142 -3.256"}], "notes_on_the_results": {"doubts": ["[NiCl₃(H₂O)₃]: Its ⟨S²⟩ is 0.90 in ωB97M-V, against a pure state's 0.75.", "[NiCl₃(H₂O)₃]: In a cluster with outer waters: Its ⟨S²⟩ is 0.91 in ωB97M-V, against a pure state's 0.75."]}, "run_times": ["a search by a learned potential (OrbMol-v2, with a cheap continuum), with single points and forces by B3LYP-D4 in C-PCM water in PySCF, 3 runs (13 to 16 atoms): 175 to 398 s each on 8 vCPUs (AMD EPYC, Intel Xeon).", "relaxation of the likeliest forms by B3LYP-D4 in C-PCM water, in PySCF, 5 runs (10 to 16 atoms): 633 to 1,122 s each on 8 vCPUs (AMD EPYC, Intel Xeon).", "a search by a learned potential (OrbMol-v2, with a cheap continuum), with single points by B3LYP-D4 in C-PCM water in PySCF, 2 runs (3 to 13 atoms): 18 to 142 s each on 8 vCPUs (AMD EPYC).", "relaxation of the likeliest forms by B3LYP-D4 in C-PCM water, in PySCF (3 atoms): 17 s on 4 vCPUs (AMD EPYC).", "vibrations by B3LYP-D4 in C-PCM water, in PySCF, 3 runs (2 to 7 atoms): 5 to 165 s each on 4 vCPUs (AMD EPYC, Intel Xeon).", "def2-TZVPD single points in PySCF, in four functionals in SMD water, and in ωB97M-V also in C-PCM and a vacuum, 15 runs (2 to 13 atoms): 5 to 1,324 s each on 4 vCPUs (AMD EPYC, Intel Xeon).", "vibrations by B3LYP-D4 in C-PCM water, in PySCF, 5 runs (10 to 13 atoms): 123 to 263 s each on 16 vCPUs (AMD EPYC, Intel Xeon).", "a search of outer waters by a learned potential (OrbMol-v2, with a cheap continuum), 2 runs (49 atoms): 707 to 768 s each on 32 vCPUs (AMD EPYC).", "relaxation with outer waters by B3LYP-D4 in C-PCM water, in PySCF, 3 runs (49 atoms): 1,086 to 2,164 s each on 16 vCPUs (AMD EPYC, Intel Xeon).", "vibrations with outer waters by B3LYP-D4 in C-PCM water, in PySCF, 6 runs (49 atoms): 1,438 to 2,685 s each on 32 vCPUs (AMD EPYC).", "def2-TZVPD single points in PySCF, in three functionals in SMD water, 2 runs (49 atoms): 1,359 to 1,507 s each on 16 vCPUs (AMD EPYC, Intel Xeon).", "a search by a learned potential (OrbMol-v2, with a cheap continuum and a closed-shell stand-in for the centre), with single points by B3LYP-D4 in C-PCM water in PySCF (10 atoms): 201 s on 8 vCPUs (Intel Xeon).", "a search by a learned potential (OrbMol-v2, with a cheap continuum and a closed-shell stand-in for the centre), with single points and forces by B3LYP-D4 in C-PCM water in PySCF (13 atoms): 180 s on 8 vCPUs (Intel Xeon).", "a search of outer waters by a learned potential (OrbMol-v2, with a cheap continuum), with a closed-shell stand-in for the centre (49 atoms): 675 s on 32 vCPUs (Intel Xeon).", "relaxation by B3LYP-D4 in C-PCM water, in PySCF (2 atoms): 17 s on 4 vCPUs (AMD EPYC)."]}